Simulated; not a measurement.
{"defect": "a dangling bond on O, backed by one Si", "passivant": "H", "place": "5.4 Å into the amorphous SiO₂ from interface 1, strained Si₀.₇₅Ge₀.₂₅(001) under SiO₂", "stack": "SiO₂ on strained Si₀.₇₅Ge₀.₂₅(001)", "series": ["one dangling bond's passivants (at H115, a dangling bond on O, backed by one Si) in a stack of SiO₂ on strained Si₀.₇₅Ge₀.₂₅(001), by the passivant", "H on the dangling bonds in a stack of SiO₂ on strained Si₀.₇₅Ge₀.₂₅(001)", "H, at the dangling bond that H115 leaves in a stack of SiO₂ on Si(001) (model 3), and in stacks of the same bonding, by the channel's share of Ge"], "model": "The clean cell has 208 atoms and is 10.9 × 10.9 Å in the plane. It repeats 18 Å of Si₀.₇₅Ge₀.₂₅ and 12 Å of amorphous SiO₂, with no vacuum. In the plane the Si₀.₇₅Ge₀.₂₅ has r²SCAN's lattice constant of Si (a = 5.444 Å). The alloy is ordered, but its atoms that bond to the film's anions are all Si, and so are those that bear H. Its band edges are those of a 16-atom cell of another order, which in r²SCAN lay within 0.06 eV (about 10% of the gap) of the mean of six random 64-atom ones. The film is one small, fully bonded network of about 2.2 g/cm³, which stands in for the glass. The channel's atoms with one, two and three bonds to O number 2, 5 and 2 at interface 1, and 2, 5 and 0 at interface 2. The cell has the bonds of a model of SiO₂ on Si(001). That is one of 48 networks that were annealed by switching bonds under a model of springs, with six H atoms on chosen sorts of site. The learned potential PET-MAD relaxed the lowest, and r²SCAN chose among eight for a low energy, a clean gap, a small field in the channel and a usual density. The cell was aged until 47 anneals and pushes with PET-MAD proposed nothing that r²SCAN put 0.01 eV lower. r²SCAN then relaxed its atoms and its period. A real interface has many local structures, and this is only one. The disorder of so small a cell leaves a built-in field of about 0.5 V/nm in the film, in HSE06, which shifts its levels with depth. The alloy's order has two planes of pure Si and two of half Ge in turn, which a trend with depth will follow. The three planes beside interface 2 have no Ge.", "method": "Plane-wave PAW DFT in our DFT code, with waves that fade out about a cutoff of 510 eV and end at 561, the one k-point (¼, ¼, ¼) and 0.01 eV of Gaussian smearing. The meta-GGA r²SCAN and the screened hybrid HSE06 each relaxed all the atoms, at a fixed lattice. The learned potential PET-MAD, which knows no charge, relaxed 11 starts of the bare defect and 13 with the passivant, and proposed their forms. Rough neutral single points, and then the relaxed states' orbitals, suggested which charges could be stable with the Fermi level between about -1.6 and 2.5 eV on HSE06's scale below. No charge past ±4 was tried, nor past ±2 in a cell that differs from the clean one only by an O atom or an added H. r²SCAN relaxed the likeliest forms, and any that were built by rule, with the charge +1, 0 or −1 when bare and 0 with the passivant. In each charge that the passivated one held, it also relaxed any new form among the lowest two that another learned potential found from those forms and 32 or more distortions. HSE06 relaxed the lowest of them, and further starts. Each charge's lowest state was then solved again with a free spin and a search for lower electronic states. A charge counts only if it stays at the defect, and its periodic images are removed by this study's own solution of Komsa and Pasquarello's model for layered dielectrics. The single points are only of the charges that HSE06 holds. So small a cell can't show a shallow level. A layer's band edges are calculated apart, in the same functional on a k-mesh, and lined up by the potential at its inner atoms. They are the bulk material's, and lack a thin layer's confinement, though a monolayer's are those of the lone sheet. A crystal's have r²SCAN's shift from spin–orbit coupling, which nothing else has, and a glass's lie in the tails of its bands. No energy has vibrations or temperature.", "known_errors": "Against 10 measured activation energies of H₂'s reaction with dangling bonds and of the H's loss, with zero-point terms, HSE06 was 0.35 eV off on average (16% of their size). That missed our marks, but beat predicting no change between like cases. The others' mean misses were: HISS 0.36 eV (17%), r²SCAN 0.39 eV (18%). At the Si and Ge of a channel, its barriers counted from H₂ in the gas were on average 0.33 eV too low (21%), and its energies to free an H atom 0.48 eV too high (18%). Some of the measured barriers count from H₂ dissolved in the oxide, which could move that first error by 0.1 eV (6%) either way. Those are all in Si, SiGe, SiC or SiO₂, and no other material's, passivant's or step's energy was checked. r²SCAN's anharmonic X–H stretches were on average 2.6% from 12 measured ones, some of them on free surfaces. That failed our check, as it did no better between like cases than predicting no change. Against 10 measured levels of dangling bonds at Si and SiC under SiO₂, HSE06 was 0.58 eV off on average (28% of the gap). That failed our check, as it did no better between like cases than predicting no change. On Si its +1/0 levels were on average 0.31 eV too low (28%), and its 0/−1 levels 0.13 eV too high (12%). On SiC those of a C adatom over a second-layer C, which may not be the measured centre, were 2.01 eV too high (62%). Against 46 measured levels of main-group defects in bulk crystals, placed in the middle of such stacks' channels, HSE06 gave a value for 43, and was 0.13 eV off on average (7% of the gap). That missed our marks, but beat predicting no change between like cases. Against 24 measured levels of transition metals placed likewise, HSE06 was 0.18 eV off on average (13% of the gap). That passed our check. Against 9 measured levels in insulators, which are less surely assigned, HSE06 gave a value for 7, and was 0.54 eV off on average (8% of the insulator's calculated gap), mostly too low. That missed our marks, but beat predicting no change between like cases. Against 36 measured valence offsets at insulators, HSE06 was 0.73 eV off on average (36% of their size), mostly too low. That missed our marks, but beat predicting no change between like cases. HSE06's isotropic hyperfine couplings were a median of 22% from 9 measured ones. That missed our marks, but beat predicting no change between like cases. A 4×4 k-mesh moved r²SCAN's formation energies of seven defects by up to 0.03 eV (about 1%) in a stack on Si that is 12 Å wide, and a Si vacancy's by 0.18 eV (about 5%) in one of 11 Å. The search for forms had one round unless the method says two, and it can miss a lower one, above all in a glass. After one round, a harder search put some charge over 0.1 eV lower in r²SCAN in 18 of 70 random defects, by 0.55 eV on average (19% of those formation energies) and up to 1.3. After two, a third round did so in 8 of 50 others, by 0.47 eV on average (23% of those formation energies) and up to 1.0. A state with fewer than two unpaired electrons had our DFT code's light search for lower electronic states, and its standard one lowered none of 180 such states. In 139 defects, VASP's r²SCAN levels on the same structures differed by 0.02 eV on average (0.8% of the first layer's HSE06 gap). In 73 cases drawn at random, a wider search from another seed found a passivated form over 0.1 eV lower in r²SCAN for 21, by up to 3.44 eV (74% of its binding energy). In 69 cases, VASP's r²SCAN binding energy on the same structures differed by 0.03 eV on average (0.5%).", "notes": ["The passivated site is the clean stack's own, which was built round this H.", "In each charge the search preferred forms in which the passivant stays as a cap on that atom. One with other bonds can be lower.", "The lone interstitial: In HSE06's charge +1 it brings the new bond O182–H209. In HSE06's charge −1 it brings the new bond Si116–H209.", "Bare: In HSE06 charge 0 has a partly filled orbital.", "Bare: The defect may have further levels in its own layer's wider gap, since a charge whose orbital lies in the bands of Si₀.₇₅Ge₀.₂₅ can't be kept on it here.", "Bare: At a level outside the gap of Si₀.₇₅Ge₀.₂₅, one of the two charges would in time give its carrier to those bands. It stays at the defect here, since this thin cell's gap is wider or its own atoms hold it.", "With the passivant: No other charge was run, as no form had an orbital at the defect that could take one in that range. This cell can't show a shallow level.", "With the passivant: The defect may have further levels in its own layer's wider gap, since a charge whose orbital lies in the bands of Si₀.₇₅Ge₀.₂₅ can't be kept on it here.", "Bare: In a separate study, in a cell of twice the area, charge 0 didn't stay at the defect or gave no result, so it may be bound only by the small cell."], "conventions": "Edges, levels and orbitals count from each functional's own valence edge of Si₀.₇₅Ge₀.₂₅, where that layer comes nearest to the bare defect, though a lone interstitial inside that layer counts from the edge at its own place. A built-in field makes that edge vary with depth, which moves any energy that changes the charge. A binding energy is what it takes to remove the passivant, and a reaction energy is negative where passivation gives energy off. An energy at an edge or at mid-gap has the Fermi level there in Si₀.₇₅Ge₀.₂₅, and each defect in its lowest held charge. Atoms keep their numbers in the clean stack, added ones follow those, and z runs across the layers. Each near atom is at its periodic image nearest the defect, so a bond may cross the cell's edge. An IAO charge is an atom's charge in our DFT code's intrinsic atomic orbitals.", "band_edges_eV": {"HSE06": {"Si₀.₇₅Ge₀.₂₅": {"valence": 0.0, "conduction": 0.91}, "amorphous SiO₂": {"valence": -4.06, "conduction": 3.41}}, "HISS": {"Si₀.₇₅Ge₀.₂₅": {"valence": 0.0, "conduction": 1.17}, "amorphous SiO₂": {"valence": -4.58, "conduction": 3.96}}, "TASK": {"Si₀.₇₅Ge₀.₂₅": {"valence": 0.0, "conduction": 0.84}, "amorphous SiO₂": {"valence": -3.86, "conduction": 4.63}}, "r²SCAN": {"Si₀.₇₅Ge₀.₂₅": {"valence": 0.0, "conduction": 0.57}, "amorphous SiO₂": {"valence": -3.45, "conduction": 2.91}}, "G₀W₀ from HSE06, in the bulk crystal, on HSE06's scale, with no like correction to the defect's levels": {"known_error": "G₀W₀'s edges aren't shown to be better than the hybrids'. It has no vertex terms or vibrations, its gap of Si is 1.41 eV, or 26% over the 1.12 measured at room temperature, and a start from r²SCAN made seven crystals' gaps 6 to 15% narrower.", "Si₀.₇₅Ge₀.₂₅": {"valence": -0.55, "conduction": 0.63}}}, "binding_energy_eV": {"against a free H atom": {"with both in charge 0": {"HSE06": 5.43}, "at the valence edge": {"HSE06": 5.02, "HISS": 5.31, "r²SCAN": 4.71}, "at mid-gap": {"HSE06": 4.57, "HISS": 4.73, "r²SCAN": 4.43}, "at the conduction edge": {"HSE06": 4.11, "HISS": 4.14, "r²SCAN": 4.14}}, "against interstitial H, as found at one place 5.4 Å into the amorphous SiO₂": {"at the valence edge, where HSE06 gives that the charge +1": {"HSE06": 4.21, "r²SCAN": 4.14}, "at mid-gap, where HSE06 gives that the charge +1": {"HSE06": 4.21, "r²SCAN": 3.97}, "at the conduction edge, where HSE06 gives that the charge −1": {"HSE06": 3.45, "r²SCAN": 3.4}}}, "reaction_energy_at_mid-gap_eV": {"exchanging atoms with H₂ molecules": {"HSE06": -2.3, "HISS": -2.46, "r²SCAN": -2.1}}, "effect on the gap of Si₀.₇₅Ge₀.₂₅": {"bare, it has the charge −1 across the gap, as a fixed charge or an ionised acceptor; with the passivant, it is neutral across the gap": ["HSE06", "HISS", "r²SCAN"]}, "lowest_held_charges_as_the_Fermi_level_rises_through_that_gap": {"bare": {"HSE06": ["−1"], "HISS": ["−1"], "TASK": ["−1"], "r²SCAN": ["−1"]}, "passivated": {"HSE06": ["0"], "HISS": ["0"], "r²SCAN": ["0"]}}, "charge_transition_levels_eV": {"bare": {"0/−1": {"HSE06": -0.41}}, "passivated": "No deep level was found."}, "agreement_of_the_functionals": {"spread_of_the_binding_energy_at_mid-gap": "0.30 eV, or 7% of HSE06's binding energy", "all_give_the_reaction_with_the_elements_one_sign": true, "all_give_one_effect_on_the_gap": true}, "bare_at_mid-gap_in_HSE06": [{"charge": "−1", "net_spin_moment_mu_B": 0, "atoms": [{"atom": "O114", "bonds_angstrom": {"Si124": 1.532}, "iao_charge": -1.06, "iao_charge_in_the_clean_stack": -0.86}], "largest_move_of_a_host_atom_angstrom": {"within 5 Å": 0.26, "beyond": 0.18}, "localised_orbitals": [{"eV": -1.96, "spin": "both", "filling": 1.0, "share_on_the_near_atoms": 0.74, "largest_shares": {"O114": 0.54}}, {"eV": -0.4, "spin": "both", "filling": 1.0, "share_on_the_near_atoms": 0.99, "largest_shares": {"O114": 0.84}}, {"eV": -0.38, "spin": "both", "filling": 1.0, "share_on_the_near_atoms": 0.99, "largest_shares": {"O114": 0.83}}], "included_correction_for_periodic_images_eV": 0.17}], "passivated_in_HSE06": [{"charge": "0", "net_spin_moment_mu_B": 0, "atoms": [{"atom": "O114", "bonds_angstrom": {"H115": 0.96, "Si124": 1.611}, "bond_angles_degrees": [120.6], "iao_charge": -0.86, "iao_charge_in_the_clean_stack": -0.86}, {"atom": "H115", "bonds_angstrom": {"O114": 0.96}, "iao_charge": 0.4, "iao_charge_in_the_clean_stack": 0.4}], "distances_across_the_defect_angstrom": {"O114–H115": 0.96}, "largest_move_of_a_host_atom_angstrom": {"within 5 Å": 0.01, "beyond": 0.01}, "included_correction_for_periodic_images_eV": 0.0, "near_atoms_angstrom": {"H115": [0.22, 0.21, 0.37], "O114": [-0.22, -0.21, -0.37], "Si124": [0.03, 0.32, -1.87], "O148": [0.99, 1.18, 1.88], "O166": [-0.15, 1.94, -2.03], "O168": [1.72, 2.23, -0.31], "O157": [1.5, -0.07, -2.44], "O162": [-0.99, -0.35, 2.73], "O177": [-1.09, -0.42, -2.76], "Si142": [0.28, 0.53, 3.18], "Si119": [2.17, 2.08, 1.22], "Si126": [0.58, 3.05, -1.12], "O158": [3.46, -0.5, -0.69], "O147": [-0.41, 3.68, -0.02], "Si127": [2.96, -0.69, -2.22], "O180": [3.58, 1.31, 1.22], "Si138": [-1.73, -1.78, -3.32], "O178": [1.37, -0.4, 3.91], "O192": [-1.06, -3.13, -2.72]}}], "hydrogen's_vibrations_in_r²SCAN": {"charge": "0", "stretches_with_only_that_bond's_atoms_moving_per_cm": [{"bond": "O114–H115", "length_angstrom": 0.963, "with_H": {"harmonic": 3754, "anharmonic_fundamental": 3550}, "with_D": {"harmonic": 2733, "anharmonic_fundamental": 2625}}], "harmonic_modes_of_its_H_with_all_other_atoms_held_per_cm": [444, 874, 3645], "their_zero_point_energy_eV": {"H": 0.308, "D": 0.218}}, "higher_forms_with_the_passivant": {"charge 0": {"r²SCAN": [{"eV_higher": 0.07, "net_spin_moment_mu_B": 0}]}}, "run_times": ["r²SCAN relaxation in our DFT code, 33 runs (207 to 209 atoms): 33 to 636 s each on 16 vCPUs (AMD EPYC, Intel Xeon).", "search of the defect's forms with the learned potential PET-MAD, 4 runs (207 to 209 atoms): 107 to 643 s each on 16 vCPUs (AMD EPYC, Intel Xeon).", "r²SCAN single point with a search for lower states in our DFT code, 6 runs (207 to 209 atoms): 81 to 193 s each on 16 vCPUs (AMD EPYC, Intel Xeon).", "r²SCAN rough single points on the proposed forms in our DFT code, 7 runs (207 to 209 atoms): 61 to 132 s each on 16 vCPUs (AMD EPYC, Intel Xeon).", "HSE06 relaxation in our DFT code, 2 runs (207 to 208 atoms): 203 to 221 s each on 16 vCPUs (AMD EPYC).", "HSE06 single point with a search for lower states in our DFT code (208 atoms): 34 s on one H100.", "HSE06 relaxation in our DFT code, 8 runs (207 to 209 atoms): 12 to 96 s each on one H200.", "HSE06 single point with a search for lower states in our DFT code, 6 runs (207 to 209 atoms): 29 to 77 s each on one H200.", "HISS single point with a search for lower states in our DFT code, 4 runs (207 to 208 atoms): 56 to 237 s each on one H200.", "TASK single point with a search for lower states in our DFT code, 3 runs (207 to 208 atoms): 85 to 156 s each on 16 vCPUs (AMD EPYC).", "relaxations with a learned potential, and not DFT, 7 runs (208 to 209 atoms): 7 to 17 s each on one shared H100.", "r²SCAN displacements of hydrogen in our DFT code (208 atoms): 346 s on 16 vCPUs (AMD EPYC)."]}